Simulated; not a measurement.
{"formula": "CaAg2(CO3)2", "space_group": "R-3", "property": "effective masses", "method": {"name": "r²SCAN without spin–orbit coupling or phonons, as the bare bands' conductivity masses, averaged over each edge's carriers at 300 K", "program": "The DFT code and BoltzTraP2 26.3.1", "known_error": "We have no test on bands as narrow as its holes', whose masses depend strongly on the functional, and whose real carriers often hop as small polarons, while in our tests the electrons' masses of 12 semiconductors were 8% off HSE06's."}, "notes": ["A carrier's mass is the harmonic mean over directions.", "The distance to the next band is the least at one k-point, among the states within 0.1 eV of the edge.", "Coordinates of k are in the reciprocal axes of the conventional cell.", "The remaining notes are on the crystal's structure and ground state.", "r²SCAN puts Cu's and Ag's filled d levels too high, so such a compound's gap is typically 0.8 to 1.5 eV too narrow, and can close."], "values": {"electron_mass_mₑ": 0.59, "electron_masses_by_direction_mₑ": {"in the ab plane": 0.46, "along c": 1.4}, "electron_density_of_states_mass_mₑ": 0.65, "effective_density_of_conduction_states_at_300_K_per_cm3": 1.3e+19, "conduction_bottom_at": "Γ", "distance_to_the_next_conduction_band_eV": 2.68, "hole_mass_mₑ": 6.4, "hole_masses_by_direction_mₑ": {"in the ab plane": 5.1, "along c": 12}, "hole_density_of_states_mass_mₑ": 16, "effective_density_of_valence_states_at_300_K_per_cm3": 1.6e+21, "valence_top_at": "near k = (0.41, 0.07, 0.9)", "distance_to_the_next_valence_band_eV": 0.02}, "structure": {"cell": {"a": 5.183, "c": 17.741}, "sites": [["Ag", "6c", 0, 0, 0.199], ["Ca", "3a", 0, 0, 0], ["C", "6c", 0, 0, 0.4143], ["O", "18f", 0.0547, 0.271, 0.5855]], "relaxed_in": "r²SCAN", "starting_structure": "a calculated one, made by putting other elements into a structure from the Materials Project or the Crystallography Open Database and relaxing it with the learned potential PET-OMat"}, "ground_state": {"method": "r²SCAN", "program": "dft", "energy_above_hull_meV_per_atom": 27, "magnetic_order": "none"}, "run_times": {"this_property": ["r²SCAN single point with band energies, 2 runs (11 atoms, 81 k-points): 11 s (bands at 1 k-point) and 17 s (bands at 74 k-points) on 4 vCPUs (AMD EPYC).", "r²SCAN single point with band energies, 4 runs (11 atoms, 81 k-points): from 10 s (bands at 197 k-points) to 16 s (bands at 320 k-points) on 16 vCPUs (AMD EPYC), summing to 51 s.", "BoltzTraP2, band interpolation and Boltzmann transport (11 atoms, 4 bands, 526 irreducible k-points): 12 s on 4 vCPUs (Intel Xeon).", "Together these used 16 vCPU-minutes."]}}